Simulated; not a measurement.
{"formula": "In3GaF6", "space_group": "Fm-3m", "property": "effective masses", "method": {"name": "r²SCAN without spin–orbit coupling or phonons, as the bare bands' conductivity masses, averaged over each edge's carriers at 300 K", "program": "The DFT code and BoltzTraP2 26.3.1", "known_error": "We have no test on bands as narrow as its holes', whose masses depend strongly on the functional, and whose real carriers often hop as small polarons, while in our tests the electrons' masses of 12 semiconductors were 8% off HSE06's."}, "notes": ["The distance to the next band is the least at one k-point, among the states within 0.1 eV of the edge.", "Spin–orbit coupling on its heavy atoms can change the masses markedly.", "The remaining notes are on the crystal's structure and ground state.", "The gap of a halide in r²SCAN is typically 25 to 35% too narrow, by our tests."], "structure": {"cell": {"a": 8.901}, "sites": [["In", "4a", 0, 0, 0], ["In", "8c", 0.25, 0.25, 0.25], ["Ga", "4b", 0.5, 0.5, 0.5], ["F", "24e", 0.287, 0, 0]], "relaxed_in": "r²SCAN", "starting_structure": "a calculated one from the Open Quantum Materials Database"}, "values": {"electron_mass_mₑ": 0.55, "electron_density_of_states_mass_mₑ": 1.8, "effective_density_of_conduction_states_at_300_K_per_cm3": 5.9e+19, "conduction_bottom_at": "W", "distance_to_the_next_conduction_band_eV": 0.89, "hole_mass_mₑ": 7.8, "hole_density_of_states_mass_mₑ": 15, "effective_density_of_valence_states_at_300_K_per_cm3": 1.5e+21, "valence_top_at": "W", "distance_to_the_next_valence_band_eV": 1.59}, "ground_state": {"method": "r²SCAN", "program": "dft", "energy_above_hull_meV_per_atom": 102, "magnetic_order": "none"}, "run_times": {"this_property": ["r²SCAN single point with band energies, 3 runs (10 atoms, 4×4×4 k-mesh): from 6 s (bands at 20 k-points) to 13 s (bands at 95 k-points) on 4 vCPUs (AMD EPYC), summing to 31 s.", "r²SCAN single point with band energies, 2 runs (10 atoms, 4×4×4 k-mesh, bands at 320 k-points): 10 to 15 s each on 16 vCPUs (AMD EPYC).", "BoltzTraP2, band interpolation and Boltzmann transport (10 atoms, 2 bands, 180 irreducible k-points): 3 s on 4 vCPUs (AMD EPYC).", "Together these used 8.9 vCPU-minutes."]}}